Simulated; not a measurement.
{"material": "amorphous SiO₂/largely crystalline HfO₂ with an oxide layer of 75% Gd and 25% Th", "family": "dipole layers between amorphous silica and largely crystalline hafnia", "design": {"dopant": "Gd", "codopant": "Th", "share": 25}, "added_cations_1e14_per_cm2": {"Gd": 5.44, "Th": 1.81}, "method": "Learned potentials made this structure. NEP89 quenched the two films, and PET-MAD relaxed them, and then, with every mass set to 25 u, melted the middle of the stack at 5000 K, held it at 3200 K for 4.5 ps, cooled it to 1400 K in 9 ps and then to 100 K, and relaxed it. r²SCAN in VASP at 420 eV (PAW, Γ point, dipole correction) then relaxed it for up to 12 steps, towards 0.12 eV/Å. Atoms tagged 0 stayed where the potentials put them, and those tagged 2 moved as one body. A threshold shift is the vacuum step of a blank, which is the same stack with a layer of HfO₂, less this stack's. The learned potential is poor for open 4f shells, so it melted Y in place of Gd, and only the DFT relaxation tells the two apart. There Gd is trivalent, with its 4f electrons held in the core, so their levels are left out of the gap. Our DFT code has no PAW file of Eu, Gd or Yb with 4f in the core, so VASP calculated these cells. The undoped ones are our DFT code's.", "check_against_measurements": "This method missed its check: for six elements, differences between mean shifts were 0.32 V off, where 0.25 was allowed and predicting no change gives 0.44. That supports a large change's direction, and not its size. The other quantities are unchecked. Measured with Gd alone, in other stacks: about −0.35 V from a cap of unknown dose, though +0.11 V without the gate's silicon overlayer (Caraveo-Frescas et al., Applied Physics Letters, 2012). No measured shift was compared for Th.", "limits": "There is no silicon channel, gate metal or fixed charge, and the layer was put at the interface by hand. The potentials have no explicit long-range electrostatics. PET-MAD's energies favour large dipoles more than r²SCAN's do, so it probably exaggerates differences between layers. The slab's free faces can set its gap. The melt's height is fixed by an assumed volume for each oxide, which the added thickness mostly repeats.", "note": "This is one small glass. Its step scatters from glass to glass by 0.6 to 1.2 V, depending on the layer, so only the mean of many is a prediction. A state's shares are of its weight inside VASP's PAW spheres, and another division would give other shares.", "zero_of_the_shifts": "The blank only adds HfO₂ to HfO₂, which should shift nothing, yet its vacuum step lies 0.26 ± 0.05 V from that of the stack with no layer, for an unknown cause. So the zero of these shifts is unsure by about that much, and those from the blank were mostly more negative than the measured ones.", "threshold_shift_of_all_cells_V": {"mean": -0.355, "standard_error": 0.073, "cells": 128, "mean_from_the_stack_with_no_layer": -0.09}, "r2SCAN": {"vacuum_step_hafnia_less_silica_eV": -1.13, "slab_gap_eV": 3.975, "highest_filled_state_shares": {"Si": 0.0, "O": 0.9, "Hf": 0.06, "Gd": 0.03, "Th": 0.01}, "lowest_empty_state_shares": {"Si": 0.0, "O": 0.17, "Hf": 0.82, "Gd": 0.0, "Th": 0.01}, "threshold_shift_V": -0.41, "largest_force_left_eV_per_angstrom": 0.325, "dopants": {"Gd": {"effective_coordination_number": 5.53, "oxygen_bond_angstrom": 2.308, "share_of_its_oxygens_on_Si": 0.48, "share_of_its_oxygens_on_Hf": 0.67}, "Th": {"effective_coordination_number": 5.89, "oxygen_bond_angstrom": 2.365, "share_of_its_oxygens_on_Si": 0.21, "share_of_its_oxygens_on_Hf": 0.64}}, "Si_O_Si_bridges": 41, "oxygens_on_one_Si": 14, "O_O_bonds": 0}, "structure_from_the_learned_potentials": {"cell_angstrom": [10.5, 10.5, 30.0], "elements": "Si O Si O O O O Si Si Si O Si Si O O O O O Si O O O Si Si O O Si O O Si Si O Si O O O O O Si O O Si O O O O O Si Si O O O O Si Si O O O O O O Si Si O O O O Si O Si O O O Hf Hf O Hf Hf O Hf Hf O O O O O O O O O Hf Hf Hf O O O O O O O Hf Hf Hf Hf O O O O Hf O O O Hf O O Hf O O O O O Hf O O O O O Hf O O O O Hf O Hf Hf Hf Hf O O O O O Hf O O Gd O Th O O O O Gd Gd Gd Gd O O O O Gd O Th O", "tags": "111110010000110110011101010101100001001110000101001011000001110010111011222111211211211111222111121211121212111112122212112122121112111112111221111111111111111111111", "positions_angstrom": [[6.622, 6.634, 10.042], [3.344, 8.861, 13.994], [0.223, 3.774, 10.367], [5.744, 9.117, 12.84], [7.013, 0.628, 9.614], [4.228, 0.771, 6.237], [3.615, 0.023, 8.592], [0.756, 6.614, 10.324], [8.544, 1.323, 6.353], [1.654, 8.799, 6.858], [7.317, 7.693, 6.335], [6.32, 3.353, 6.389], [7.942, 4.043, 11.019], [6.852, 3.092, 10.37], [10.498, 6.438, 8.779], [3.826, 4.416, 10.605], [9.178, 3.894, 9.947], [3.289, 8.769, 6.688], [4.272, 9.977, 7.207], [6.998, 8.035, 10.782], [4.788, 0.736, 14.164], [5.309, 4.253, 17.819], [1.027, 1.058, 6.069], [6.186, 2.03, 9.387], [3.034, 5.487, 8.254], [4.695, 1.978, 10.065], [7.544, 6.204, 6.977], [0.349, 7.741, 11.378], [8.376, 9.32, 8.218], [4.201, 2.968, 11.269], [9.455, 10.101, 13.546], [3.107, 3.1, 7.363], [0.102, 6.146, 7.199], [7.594, 2.522, 5.805], [7.888, 10.376, 5.937], [0.262, 0.081, 12.564], [9.104, 5.886, 6.67], [1.35, 9.315, 8.399], [4.788, 9.602, 14.041], [9.637, 0.256, 10.255], [0.549, 5.16, 11.122], [2.081, 4.222, 7.899], [1.308, 1.248, 7.674], [0.946, 4.78, 6.891], [2.177, 1.953, 5.29], [0.238, 2.465, 11.407], [8.712, 1.345, 7.998], [7.142, 8.386, 12.389], [7.343, 9.203, 6.938], [6.665, 4.953, 6.397], [2.907, 2.407, 12.083], [1.139, 9.95, 5.81], [5.193, 3.051, 12.579], [3.61, 5.788, 9.77], [8.544, 0.18, 9.122], [5.803, 9.532, 7.329], [6.145, 2.661, 7.868], [0.892, 7.412, 6.549], [7.179, 6.339, 8.556], [5.123, 3.632, 15.145], [1.292, 3.578, 9.183], [0.351, 0.848, 11.133], [2.012, 0.276, 8.786], [4.918, 3.121, 5.552], [2.412, 6.737, 10.324], [10.025, 1.533, 5.708], [1.711, 0.595, 10.323], [5.223, 4.833, 16.272], [10.429, 5.161, 14.427], [3.613, 2.255, 6.063], [5.001, 6.59, 9.866], [8.277, 9.567, 12.588], [1.976, 9.663, 22.861], [8.982, 7.992, 23.991], [0.243, 5.555, 22.383], [0.212, 6.25, 20.336], [9.145, 2.712, 21.73], [3.563, 2.477, 13.97], [8.992, 4.566, 22.888], [3.502, 3.504, 18.915], [5.466, 7.425, 20.117], [7.233, 6.747, 24.119], [9.276, 7.863, 18.509], [7.25, 3.552, 21.386], [5.481, 1.6, 23.565], [1.935, 7.694, 18.018], [7.134, 8.624, 20.229], [8.65, 7.521, 16.014], [2.157, 3.737, 14.557], [0.295, 10.093, 16.958], [3.724, 0.264, 23.398], [7.225, 0.264, 23.409], [5.48, 8.0, 23.984], [3.733, 6.022, 20.33], [3.666, 3.662, 21.385], [3.706, 8.571, 20.244], [6.704, 1.309, 15.969], [3.735, 9.186, 24.701], [5.159, 0.144, 18.949], [8.983, 1.596, 23.581], [7.144, 0.174, 19.624], [1.746, 1.026, 16.491], [5.575, 0.051, 16.911], [3.743, 5.558, 22.381], [9.086, 3.459, 19.651], [1.982, 1.6, 23.563], [0.931, 8.938, 20.293], [1.972, 7.093, 22.184], [7.06, 3.819, 19.2], [3.777, 1.027, 21.544], [7.116, 1.048, 21.493], [3.32, 10.112, 17.12], [1.933, 2.659, 21.839], [5.493, 4.572, 22.878], [8.129, 5.342, 18.222], [0.222, 0.262, 23.408], [5.473, 7.092, 22.179], [3.733, 6.745, 24.122], [6.695, 5.763, 20.362], [0.228, 9.182, 24.709], [7.303, 9.777, 17.59], [7.483, 7.152, 17.572], [7.222, 9.185, 24.71], [0.326, 3.787, 21.314], [1.992, 4.57, 22.88], [0.233, 6.741, 24.128], [5.32, 2.804, 19.795], [7.248, 5.556, 22.381], [9.097, 10.379, 19.81], [7.49, 1.883, 18.5], [2.239, 2.144, 19.831], [5.482, 9.665, 22.849], [0.026, 8.04, 16.695], [1.778, 4.586, 18.51], [10.251, 4.94, 18.869], [9.427, 8.559, 20.352], [5.424, 2.691, 21.838], [1.979, 7.995, 23.99], [10.453, 5.919, 17.158], [5.522, 7.511, 18.088], [0.222, 1.303, 21.651], [8.986, 7.089, 22.183], [8.976, 9.659, 22.864], [2.074, 7.276, 19.968], [10.204, 8.992, 14.447], [6.519, 5.826, 16.068], [6.83, 2.398, 14.07], [8.966, 0.924, 14.349], [2.948, 0.013, 19.546], [1.551, 7.369, 15.419], [8.324, 3.615, 12.536], [0.183, 2.335, 16.391], [8.371, 3.479, 15.132], [3.547, 7.942, 16.403], [1.666, 5.171, 16.079], [8.756, 1.101, 16.802], [8.301, 5.745, 14.651], [3.842, 5.727, 16.212], [2.094, 1.145, 14.62], [7.277, 5.508, 10.994], [5.36, 9.072, 15.521], [1.357, 8.215, 13.29], [7.493, 7.112, 13.258], [10.38, 3.043, 14.08], [3.138, 2.267, 17.406]]}, "structure_after_r2SCAN": {"cell_angstrom": [10.5, 10.5, 30.0], "elements": "Si O Si O O O O Si Si Si O Si Si O O O O O Si O O O Si Si O O Si O O Si Si O Si O O O O O Si O O Si O O O O O Si Si O O O O Si Si O O O O O O Si Si O O O O Si O Si O O O Hf Hf O Hf Hf O Hf Hf O O O O O O O O O Hf Hf Hf O O O O O O O Hf Hf Hf Hf O O O O Hf O O O Hf O O Hf O O O O O Hf O O O O O Hf O O O O Hf O Hf Hf Hf Hf O O O O O Hf O O Gd O Th O O O O Gd Gd Gd Gd O O O O Gd O Th O", "tags": "111110010000110110011101010101100001001110000101001011000001110010111011222111211211211111222111121211121212111112122212112122121112111112111221111111111111111111111", "positions_angstrom": [[6.545, 6.759, 9.989], [3.194, 9.164, 13.829], [0.161, 3.862, 10.284], [5.636, 9.375, 12.728], [7.002, 0.621, 9.6], [4.228, 0.771, 6.237], [3.615, 0.023, 8.592], [0.716, 6.664, 10.305], [8.544, 1.323, 6.353], [1.654, 8.799, 6.858], [7.317, 7.693, 6.335], [6.32, 3.353, 6.389], [7.888, 4.188, 10.939], [6.955, 3.023, 10.399], [10.498, 6.438, 8.779], [3.858, 4.576, 10.515], [9.13, 4.127, 9.859], [3.289, 8.769, 6.688], [4.272, 9.977, 7.207], [6.946, 8.16, 10.717], [4.576, 1.049, 14.001], [5.058, 4.695, 17.634], [1.027, 1.058, 6.069], [6.199, 2.042, 9.391], [3.034, 5.487, 8.254], [4.694, 2.081, 10.03], [7.544, 6.204, 6.977], [0.201, 7.786, 11.301], [8.376, 9.32, 8.218], [4.135, 3.12, 11.16], [9.32, 10.365, 13.475], [3.107, 3.1, 7.363], [0.102, 6.146, 7.199], [7.594, 2.522, 5.805], [7.888, 10.376, 5.937], [0.192, 0.197, 12.514], [9.104, 5.886, 6.67], [1.35, 9.315, 8.399], [4.636, 9.92, 13.879], [9.663, 0.252, 10.211], [0.578, 5.188, 11.099], [2.081, 4.222, 7.899], [1.308, 1.248, 7.674], [0.946, 4.78, 6.891], [2.177, 1.953, 5.29], [0.104, 2.534, 11.287], [8.712, 1.345, 7.998], [7.022, 8.587, 12.319], [7.343, 9.203, 6.938], [6.665, 4.953, 6.397], [2.807, 2.619, 11.942], [1.139, 9.95, 5.81], [5.087, 3.311, 12.469], [3.582, 5.939, 9.719], [8.544, 0.18, 9.122], [5.803, 9.532, 7.329], [6.145, 2.661, 7.868], [0.892, 7.412, 6.549], [7.179, 6.339, 8.556], [4.971, 4.032, 14.975], [1.26, 3.584, 9.155], [0.332, 0.927, 11.078], [2.012, 0.276, 8.786], [4.918, 3.121, 5.552], [2.358, 6.847, 10.279], [10.025, 1.533, 5.708], [1.712, 0.645, 10.316], [4.998, 5.261, 16.081], [10.281, 5.498, 14.204], [3.613, 2.255, 6.063], [4.935, 6.803, 9.748], [8.172, 9.764, 12.522], [1.619, 10.052, 22.579], [8.625, 8.38, 23.709], [-0.114, 5.944, 22.101], [-0.179, 6.684, 20.098], [8.795, 3.103, 21.454], [3.435, 2.866, 13.832], [8.635, 4.954, 22.606], [3.182, 4.026, 18.739], [5.118, 7.807, 19.851], [6.876, 7.135, 23.837], [9.075, 8.348, 18.266], [6.921, 3.93, 21.122], [5.124, 1.988, 23.283], [1.621, 8.238, 17.808], [6.844, 8.909, 19.899], [8.368, 8.039, 15.859], [2.045, 4.196, 14.199], [0.106, 10.631, 16.768], [3.366, 0.653, 23.116], [6.868, 0.652, 23.128], [5.123, 8.389, 23.702], [3.405, 6.358, 20.053], [3.305, 4.043, 21.154], [3.353, 8.882, 20.013], [6.513, 1.632, 15.784], [3.378, 9.575, 24.419], [4.85, 0.502, 18.784], [8.626, 1.984, 23.299], [6.852, 0.542, 19.388], [1.558, 1.539, 16.31], [5.323, 0.448, 16.735], [3.386, 5.947, 22.099], [8.754, 3.884, 19.328], [1.625, 1.988, 23.281], [0.631, 9.298, 20.07], [1.614, 7.481, 21.902], [6.711, 4.288, 18.966], [3.412, 1.424, 21.279], [6.741, 1.431, 21.239], [3.098, 10.681, 16.9], [1.569, 3.046, 21.557], [5.136, 4.961, 22.596], [7.817, 5.926, 18.102], [-0.135, 0.65, 23.126], [5.116, 7.48, 21.897], [3.376, 7.133, 23.84], [6.274, 6.102, 20.134], [-0.129, 9.57, 24.428], [6.973, 10.052, 17.444], [7.185, 7.827, 17.394], [6.865, 9.573, 24.428], [-0.04, 4.173, 21.054], [1.635, 4.958, 22.598], [-0.124, 7.129, 23.846], [4.97, 3.276, 19.561], [6.891, 5.945, 22.099], [8.779, 10.769, 19.664], [7.112, 2.256, 18.32], [1.945, 2.555, 19.52], [5.125, 10.053, 22.567], [-0.197, 8.515, 16.498], [1.476, 5.221, 18.421], [9.832, 5.439, 18.588], [9.151, 8.943, 20.136], [5.08, 3.086, 21.57], [1.622, 8.384, 23.708], [10.104, 6.328, 16.844], [5.134, 7.936, 17.855], [-0.115, 1.705, 21.39], [8.629, 7.477, 21.901], [8.619, 10.048, 22.582], [1.727, 7.588, 19.686], [10.055, 9.281, 14.414], [6.256, 6.292, 15.933], [6.714, 2.695, 13.899], [8.873, 1.25, 14.174], [2.615, 0.342, 19.352], [1.337, 7.687, 15.292], [8.332, 3.851, 12.46], [0.098, 2.963, 16.177], [8.248, 3.715, 15.138], [3.328, 8.313, 16.234], [1.432, 5.43, 15.936], [8.583, 1.82, 16.606], [8.191, 6.09, 14.735], [3.589, 6.097, 16.029], [1.841, 1.628, 14.433], [7.056, 5.56, 10.941], [5.172, 9.445, 15.388], [1.212, 8.432, 13.179], [7.343, 7.306, 13.183], [10.33, 3.408, 13.807], [2.795, 3.008, 17.07]]}, "run_times": ["melt and quench of 2 cells with the learned potential PET-MAD, 64 runs (165 atoms): 2,091 to 6,829 s each on 4 vCPUs (AMD EPYC, Intel Xeon).", "r²SCAN relaxation in VASP, 128 runs (165 atoms): 1,042 to 4,880 s each on 16 vCPUs (AMD EPYC, Intel Xeon).", "HSE06 single point in VASP, 4 runs (165 atoms): 1,781 to 2,546 s each on 16 vCPUs (AMD EPYC)."]}